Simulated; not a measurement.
{"title": "H₂O breaking the Ge–Ge dimer bond of (*Ge)₂(*GeH)Ge(NH₂), on Ge(100)-(2×1), with one H on each dimer atom", "sort": "cleavage of a dimer bond", "process": "chemical etching, by neutral molecules or atoms in a vacuum, with no ions, light or solvent", "equation": "(*Ge)₂(*GeH)Ge(NH₂) + H₂O(g) → (*Ge)₂Ge(NH₂)(OH) + *GeH₂", "notation": "A star marks an atom that is bound to the rest of the solid, a dot a dangling bond, and (g) one molecule or atom in the gas.", "surface": "Ge(100)-(2×1), with one H on each dimer atom. On the reacting Ge atom, NH₂ took the place of H.", "molecules": ["H₂O, water"], "series": [{"series": "A molecule breaks one of a surface atom's bonds (the proton's relay: none; the surface: Ge(100)-(2×1), with one H on each dimer atom; the site: 1; the bond: to *GeH (a dimer bond); the atom's end groups: (NH₂); the atom's bonds to the solid: 3)", "what_changes": "the etchant", "here": "H₂O"}, {"series": "A molecule breaks one of a surface atom's bonds (the etchant: H₂O; the proton's relay: none; the surface: Ge(100)-(2×1), with one H on each dimer atom; the site: 1; the bond: to *GeH (a dimer bond); the atom's bonds to the solid: 3)", "what_changes": "the atom's end groups", "here": "(NH₂)"}, {"series": "A molecule breaks one of a surface atom's bonds (the etchant: H₂O; the proton's relay: none; the atom's end groups: (NH₂); the atom's bonds to the solid: 3; the kind of bond: one to the solid)", "what_changes": "the surface and its site, and where an atom has unlike bonds the one that breaks", "here": "Ge(100)-(2×1), with one H on each dimer atom; site 1; (*Ge)₂(*GeH)Ge(NH₂); bond to *GeH (a dimer bond)"}], "method": {"slab": "The slab was cut from the bulk crystal, with 7 atomic layers and an H-capped back. The lowest 2 layers and their H are held. For this record DFT relaxed all but the 32 held atoms of the slab's 82 (Ge₅₆NH₂₅), in a periodic cell of 11.31 by 11.31 Å at 90° (1.28 nm²) that is 25 Å high. The cell's sides and the held atoms' places were set beforehand, with our DFT code, another plane-wave PAW code.", "dft": "Plane-wave PAW DFT in VASP 6.6.1, with a cutoff of 500 eV, a 2×2 mesh of k-points shifted from Γ by 0.5 and 0.5 of a step, Gaussian smearing of 0.01 eV and a dipole correction. Each gas is one molecule in a box, at the same cutoff. The PAW datasets are VASP's Ge_GW, Ge_d, H_GW, N_GW_new and O_GW_new, whose projectors are applied in real space on slabs. Of an element's two, the one with the d shell as valence is for its atoms in the bonds that the search named, those that leave, those bound to N, O or F before the step, and a gas's. Structures were converged on r²SCAN+rVV10's own forces, to 0.045 eV/Å unless a doubt says otherwise, by our optimiser, in which a learned potential only chooses the next point. A few later relaxations took BFGS steps instead. Each energy is then a single point from a fresh start, with its total moment held at a whole number. Where a closed shell on a slab had orbitals that polarise easily, or a narrow gap, a start with opposed moments was tried too, and a triplet if that won, if the gap was narrow or, in r²SCAN+rVV10, if one atom had filled and empty levels close together. A molecule with a small gap was tried at other total moments. Other methods began from r²SCAN+rVV10's moments, and on a slab kept an open shell's total. The lowest state is given, and that search can miss a lower one. The values in HSE06-D3(BJ), rev-vdW-DF2 and RPBE are such single points on r²SCAN+rVV10's structures, and not those methods' own minima or saddles. RPBE has no dispersion term, so can put a state that dispersion binds, as it does a large adsorbed molecule, far too high. Short launches in RPBE start each run, seed its spins, and print the charges of r²SCAN+rVV10's orbitals, which they then hold still. Their energies and forces, of which VASP can warn, aren't used. HSE06's exact exchange is on VASP's coarser grid (PRECFOCK = Fast), which by an estimate puts about 1% of such cases off by 0.02 to 0.05 eV, or over 10% of a small value.", "search": "Paths were searched with the potential PET-MAD (PET-MAD-S 1.6, learned from r²SCAN without spin), with D3(BJ) added. From 1 choice of reacting atoms it relaxed 112 poses with the bonds half made, tried to climb from 16 of them to saddles, and drove the bonds from 10 other starts, and found 26 paths, repeats included. 3 of the lowest paths were then tried in DFT. The record gives one that runs downhill from the gas if there is one, and otherwise the lowest, preferring those without side reactions. Each saddle has a negative curvature in DFT, and was followed down on both sides. A lower path, or another reaction altogether, may exist. Any barrier between the gas and the path's start wasn't searched for in DFT. Beside those counts, a second search from 37 new starts, with another learned potential, offered DFT one further path. The lowest product was also sought by a second search, from new starts.", "clusters": "A value “on a cluster” is the slab's in HSE06-D3(BJ), plus the named method's less HSE06-D3(BJ)'s on H17Ge9NO, which is cut from each structure around the reacting atoms, with H on its 12 cut bonds. A gas is its own cluster. Those runs are PySCF's, all-electron and scalar-relativistic (X2C), with density fitting and no counterpoise correction. The functionals are in x2c-TZVPPall with added diffuse functions, and the VV10 and rVV10 terms are evaluated on densities that were converged without them. Whatever the cluster leaves out, such as most of a molecule's binding by dispersion, stays the hybrid's. As a test of the cut, the change from r²SCAN+rVV10 to HSE06-D3(BJ) in the barrier differs by 0.02 eV between cluster and slab, or 1% of that value. In six steps of deposition, ωB97M-V's values on a cluster lay a mean 0.07 eV (6%) from its values on the whole slab in our DFT code, mostly binding more, and 0.19 eV (25%) for one adsorption.", "zero_point_terms": "They are harmonic, from the vibrations of 13 atoms at and around the reacting bonds, with all the others held. DFT's are from central differences of 0.03 Å, which soften the turning of an X–H, so that a free H₂'s or HF's reads up to about 200i cm⁻¹. "}, "known_errors": ["Where 17 saddles from the same search were set against experiments, mostly for small molecules on silicon and metals, r²SCAN+rVV10's energy from the gas was off by 0.38 eV on average (70% of their mean size), and too low in 16. Against seven measured activation energies of eliminations from silanes, halodisilanes and germanes in the gas, r²SCAN+rVV10 with zero-point terms was off by 0.18 eV on average (8%), and missed our mark on the changes between like reactions (0.28 eV off, or about 100% of their mean size). On those molecules ωB97M-V (7%) and CCSD(T) (5%) met our marks. The highest step of one atom's removal didn't predict the measured activation energies of eight whole etches of Si and SiO₂, and missed our mark. Three of those, all by halogens or their atoms, had a stage for which no path to a stable product was found, and the other five were off by 0.8 eV on average (about 80%). These checks, and any counts of repeated searches, are from calculations in our DFT code, another code. The quickest 26 of 28 steps that were searched afresh in both codes had the same sort of outcome, though in one a search found only a part of the path. Their r²SCAN+rVV10 barriers and other energies differed by a mean 0.018 eV (under 2%), and by at most 0.05 eV but for two reaction energies (0.13 and 0.28 eV), whose searches probably found different products. The other 2 weren't compared.", "In a random 44 steps with a whole barrier, a harder search from another seed moved that by a mean 0.04 eV (3%), and lowered no highest saddle by over 0.05 eV, but in two it found only a barrier 0.3 or 0.5 eV (5 or 48%) higher. Of eight with a partial or stray path, it lowered one by 1.05 eV (75% of those barriers' mean). Of 11 with no barrier, it gave a saddle in one. ", "Energies are electronic ones, extrapolated to no smearing, with no zero-point, thermal or entropy terms and no spin–orbit coupling. They hold for this slab and coverage, and the slab's size wasn't varied for this case."], "reacting_bonds": {"mechanism_searched": "The reacting Ge atom gains OH, and the Ge atom from which it parts gains H.", "site_and_mechanism": "directly", "bonds_to_form": ["Ge49–O83", "Ge52–H84"], "bonds_to_break": ["O83–H84", "Ge49–Ge52"]}, "outcome": "One saddle was found on the path.", "values": [{"quantity": "barrier", "definition": "The energy of the saddle less that of the adsorbed complex. The path itself starts 0.13 eV above the latter, and no barrier between those two was calculated.", "eV": {"r²SCAN+rVV10": 1.27, "HSE06-D3(BJ)": 1.31, "rev-vdW-DF2": 1.11, "RPBE": 1.3, "ωB97M-V on a cluster": 1.36}, "agreement": "The slab's 3 methods with dispersion span 0.20 eV, or 16% of r²SCAN+rVV10's value.", "zero_point_term_to_add_eV": {"r²SCAN+rVV10": -0.05}}, {"quantity": "saddle's energy from the gas", "definition": "The energy of the saddle less that of the reactants apart. It's negative where the saddle lies below the gas's level.", "eV": {"r²SCAN+rVV10": 0.82, "HSE06-D3(BJ)": 0.91, "rev-vdW-DF2": 0.7, "RPBE": 1.23, "ωB97M-V on a cluster": 0.96}, "agreement": "The slab's 3 methods with dispersion agree on the sign, and span 0.21 eV, or 26% of r²SCAN+rVV10's value. RPBE, without dispersion, has the same sign as r²SCAN+rVV10.", "zero_point_term_to_add_eV": {"r²SCAN+rVV10": 0.04}}, {"quantity": "reverse barrier", "definition": "The energy of the saddle less that of the path's end.", "eV": {"r²SCAN+rVV10": 0.97, "HSE06-D3(BJ)": 0.96, "rev-vdW-DF2": 0.74, "RPBE": 0.72, "ωB97M-V on a cluster": 1.16}, "agreement": "The slab's 3 methods with dispersion span 0.23 eV, or 24% of r²SCAN+rVV10's value.", "zero_point_term_to_add_eV": {"r²SCAN+rVV10": 0.06}}, {"quantity": "adsorption energy", "definition": "The energy of the adsorbed complex less that of the reactants apart. It's negative where the gas binds, before it reacts. Only places near the reacting sites were searched.", "eV": {"r²SCAN+rVV10": -0.45, "HSE06-D3(BJ)": -0.4, "rev-vdW-DF2": -0.41, "RPBE": -0.07, "ωB97M-V on a cluster": -0.4}, "agreement": "The slab's 3 methods with dispersion agree on the sign, and span 0.05 eV, or 11% of r²SCAN+rVV10's value. RPBE, without dispersion, has the same sign as r²SCAN+rVV10.", "zero_point_term_to_add_eV": {"r²SCAN+rVV10": 0.09}}, {"quantity": "reaction energy", "definition": "The energy of the path's end less that of the reactants apart. It's negative where the step releases energy. The product is the minimum in which this path ends, and may not be the lowest.", "eV": {"r²SCAN+rVV10": -0.14, "HSE06-D3(BJ)": -0.05, "rev-vdW-DF2": -0.04, "RPBE": 0.5, "ωB97M-V on a cluster": -0.2}, "agreement": "The slab's 3 methods with dispersion agree on the sign, and span 0.10 eV, or 71% of r²SCAN+rVV10's value. RPBE, without dispersion, has the opposite sign to r²SCAN+rVV10.", "zero_point_term_to_add_eV": {"r²SCAN+rVV10": -0.02}}, {"quantity": "reaction energy to the lowest product found", "definition": "The same equation's energy, to the lowest product found, which was built from another form of it by exchanging the places of unlike groups on one or two atoms, and relaxed by DFT. No path to that product was calculated. This case's series take this value. Its route or site: directly. In it Ge49 is bonded to O83, N80, Ge41 and Ge42; Ge52 is bonded to H75, H84, Ge45 and Ge44; O83 is bonded to H85 and Ge49; H84 is bonded to Ge52.", "eV": {"r²SCAN+rVV10": -0.22, "HSE06-D3(BJ)": -0.1, "rev-vdW-DF2": -0.11, "RPBE": 0.41}, "agreement": "The slab's 3 methods with dispersion agree on the sign, and span 0.12 eV, or 55% of r²SCAN+rVV10's value. RPBE, without dispersion, has the opposite sign to r²SCAN+rVV10."}], "rate_constants": {"about": "log₁₀ of rates in s⁻¹ over one saddle at one site, by harmonic transition-state theory. Each takes its method's energies, and r²SCAN+rVV10's quantum vibrations of the atoms that the zero-point terms cover, with those under 50 cm⁻¹ raised to that. The spread is that of the methods with dispersion. It isn't the whole error, since tunnelling, other paths, anharmonic motion and the other atoms' entropy are left out. None is given where a barrier is too low for the theory, or from a molecule that the method binds by under 3kT. They haven't been checked against measurements, and aren't rates of growth or etching.", "tables": [{"of": "From the gas over the saddle. It's for a free site and an ideal gas at 1 Torr, and holds while adsorbed molecules mostly desorb again. None is given where they would mostly fill the site.", "rates": [{"celsius": 25, "log10_per_second": {"r²SCAN+rVV10": -11.8, "HSE06-D3(BJ)": -13.2, "rev-vdW-DF2": -9.7, "RPBE": -18.6, "ωB97M-V on a cluster": -14.1}, "spread_in_decades": 4.4}, {"celsius": 250, "log10_per_second": {"r²SCAN+rVV10": -5.5, "HSE06-D3(BJ)": -6.3, "rev-vdW-DF2": -4.4, "RPBE": -9.4, "ωB97M-V on a cluster": -6.8}, "spread_in_decades": 2.4}, {"celsius": 600, "log10_per_second": {"r²SCAN+rVV10": -2.0, "HSE06-D3(BJ)": -2.5, "rev-vdW-DF2": -1.3, "RPBE": -4.4, "ωB97M-V on a cluster": -2.8}, "spread_in_decades": 1.5}]}, {"of": "From the adsorbed complex over the saddle. The molecule can desorb instead, so this doesn't rank gases by how readily they react.", "rates": [{"celsius": 25, "log10_per_second": {"r²SCAN+rVV10": -8.4, "HSE06-D3(BJ)": -9.0, "rev-vdW-DF2": -5.6, "RPBE": null, "ωB97M-V on a cluster": -9.8}, "spread_in_decades": 4.2}, {"celsius": 250, "log10_per_second": {"r²SCAN+rVV10": 0.6, "HSE06-D3(BJ)": 0.3, "rev-vdW-DF2": 2.2, "RPBE": null, "ωB97M-V on a cluster": -0.2}, "spread_in_decades": 2.4}, {"celsius": 600, "log10_per_second": {"r²SCAN+rVV10": 5.4, "HSE06-D3(BJ)": 5.2, "rev-vdW-DF2": 6.4, "RPBE": null, "ωB97M-V on a cluster": 5.0}, "spread_in_decades": 1.4}]}, {"of": "Backwards from the path's end over the saddle.", "rates": [{"celsius": 25, "log10_per_second": {"r²SCAN+rVV10": -5.0, "HSE06-D3(BJ)": -4.9, "rev-vdW-DF2": -1.3, "RPBE": -0.9, "ωB97M-V on a cluster": -8.3}, "spread_in_decades": 7.0}, {"celsius": 250, "log10_per_second": {"r²SCAN+rVV10": 2.5, "HSE06-D3(BJ)": 2.6, "rev-vdW-DF2": 4.7, "RPBE": 4.9, "ωB97M-V on a cluster": 0.6}, "spread_in_decades": 4.1}, {"celsius": 600, "log10_per_second": {"r²SCAN+rVV10": 6.5, "HSE06-D3(BJ)": 6.6, "rev-vdW-DF2": 7.8, "RPBE": 7.9, "ωB97M-V on a cluster": 5.4}, "spread_in_decades": 2.4}]}]}, "notes": ["Where two minima follow each other on the path, the saddle between them wasn't located. They can differ in conformation or in bonding.", "O83–H84 parted between intermediate 1 and the path's end, along a rough scan that rose by 0.01 eV at most and stayed below the highest saddle."], "states": {"about": "All of these are r²SCAN+rVV10's, unless a key names another method. An atom's number is its place in the cell, and a bonded neighbour is any atom within about 1.3 times the sum of the covalent radii, which at a saddle can be a mere contact. Energies count from the surface before the step, with any arriving gas far away. An imaginary wavenumber is from DFT's curvature along a direction that the optimiser's model gave, so its size is roughly a lower limit. Stiff vibrations are the harmonic ones above 1300 cm⁻¹, of the atoms around the reacting bonds alone. A slab's gap and edges are those of the whole thin slab at its k-points, surface states and underside included, so they aren't the material's own. Those points omit Γ, so they can overstate even the slab's gap, and serve only to compare states. Where a molecule has no bound empty level, its LUMO is a state of its box. The dipole is the whole cell's, and is positive where its positive end is on top. Bader's charges are left out where their basins were doubtful, and on a slab with covalent bonds between like atoms, where their signs can mislead. Hirshfeld's are on another scale, and are usually several times smaller. ", "in_order": [{"state": "the surface before the step", "is": "a minimum", "lengths_Å": {"Ge49–Ge52": 2.53}, "stiff_vibrations_per_cm": [1551, 2037, 3468, 3554], "bonded_neighbours_Å": {"Ge49": "N80 1.86, Ge42 2.45, Ge41 2.45, Ge52 2.53", "Ge52": "H75 1.54, Ge45 2.45, Ge44 2.45, Ge49 2.53"}, "hirshfeld_charges_e": {"Ge49": 0.15, "Ge52": 0.04}, "gap_eV": {"r²SCAN+rVV10": 1.39, "HSE06-D3(BJ)": 1.75}, "band_edges_from_the_vacuum_eV": {"r²SCAN+rVV10": {"highest_filled": -4.74, "lowest_empty": -3.35}, "HSE06-D3(BJ)": {"highest_filled": -4.94, "lowest_empty": -3.19}}, "dipole_e_Å": 0.11}, {"state": "the arriving gas", "is": "a molecule of H₂O", "lengths_Å": {"O83–H84": 0.96}, "stiff_vibrations_per_cm": [1629, 3778, 3882], "bonded_neighbours_Å": {"O83": "H84 0.96, H85 0.96", "H84": "O83 0.96"}, "hirshfeld_charges_e": {"O83": -0.31, "H84": 0.15}, "homo_lumo_gap_eV": {"r²SCAN+rVV10": 7.19, "HSE06-D3(BJ)": 7.95}}, {"state": "the adsorbed complex", "is": "a minimum off the path, the lowest that was found with the gas whole, which may lie at another site", "energy_eV": -0.45, "lengths_Å": {"O83–H84": 0.99, "H84–N80": 1.86, "H84–Ge49": 2.82}, "stiff_vibrations_per_cm": [1553, 1657, 2039, 3319, 3450, 3534, 3820], "bonded_neighbours_Å": {"Ge49": "N80 1.89, Ge42 2.45, Ge41 2.46, Ge52 2.50", "N80": "H82 1.02, H81 1.02, Ge49 1.89", "O83": "H85 0.96, H84 0.99", "H84": "O83 0.99"}, "hirshfeld_charges_e": {"Ge49": 0.15, "N80": -0.26, "O83": -0.29, "H84": 0.09}, "gap_eV": {"r²SCAN+rVV10": 1.4, "HSE06-D3(BJ)": 1.76}, "dipole_e_Å": 0.09}, {"state": "the path's start", "is": "a minimum", "energy_eV": -0.32, "lengths_Å": {"Ge49–O83": 3.54, "Ge52–H84": 3.11, "O83–H84": 0.96, "Ge49–Ge52": 2.53}}, {"state": "the saddle", "is": "a saddle", "energy_eV": 0.82, "lengths_Å": {"Ge49–O83": 2.33, "Ge52–H84": 2.32, "O83–H84": 0.99, "Ge49–Ge52": 3.37}, "angles_deg": {"H84–O83–Ge49": 92, "Ge52–Ge49–O83": 66, "O83–H84–Ge52": 153, "Ge49–Ge52–H84": 49}, "stiff_vibrations_per_cm": [1553, 1572, 1938, 3198, 3476, 3571, 3659], "bonded_neighbours_Å": {"Ge49": "N80 1.84, O83 2.33, Ge41 2.43, Ge42 2.47", "Ge52": "H75 1.56, Ge45 2.44, Ge44 2.46", "O83": "H85 0.97, H84 0.99, Ge49 2.33", "H84": "O83 0.99"}, "hirshfeld_charges_e": {"Ge49": 0.25, "Ge52": -0.04, "O83": -0.22, "H84": 0.09}, "gap_eV": {"r²SCAN+rVV10": 1.3, "HSE06-D3(BJ)": 1.67}, "dipole_e_Å": 0.12}, {"state": "intermediate 1", "is": "a minimum", "energy_eV": 0.54, "lengths_Å": {"Ge49–O83": 1.99, "Ge52–H84": 1.95, "O83–H84": 1.11, "Ge49–Ge52": 4.02}}, {"state": "the path's end", "is": "a minimum", "energy_eV": -0.14, "lengths_Å": {"Ge49–O83": 1.81, "Ge52–H84": 1.52, "O83–H84": 2.52, "Ge49–Ge52": 4.38}, "stiff_vibrations_per_cm": [1547, 2048, 2138, 3472, 3552, 3775], "bonded_neighbours_Å": {"Ge49": "O83 1.81, N80 1.85, Ge42 2.42, Ge41 2.44", "Ge52": "H84 1.52, H75 1.54, Ge45 2.44, Ge44 2.44", "O83": "H85 0.96, Ge49 1.81", "H84": "Ge52 1.52"}, "hirshfeld_charges_e": {"Ge49": 0.28, "Ge52": 0.11, "O83": -0.31, "H84": -0.06}, "gap_eV": {"r²SCAN+rVV10": 1.48, "HSE06-D3(BJ)": 1.85}, "dipole_e_Å": 0.14}]}, "structures": {"about": "Positions in Å of the reacting groups and the atoms that hold them, with the vacuum along +z. The minima and saddles are r²SCAN+rVV10's. The slab is periodic in its plane, so two bonded atoms may be printed a cell apart.", "the path's start": "Ge41 4.32 4.17 14.05; Ge42 7.15 6.99 14.01; Ge44 7.00 1.50 14.03; Ge45 9.82 4.32 14.03; Ge49 6.17 5.17 15.31; Ge52 7.95 3.37 15.29; H75 8.35 2.98 16.73; N80 5.62 5.80 16.95; O83 5.65 2.94 18.02; H84 6.53 2.56 17.93; H85 5.05 2.19 18.00", "the saddle": "Ge41 4.24 4.12 13.95; Ge42 7.20 7.03 14.00; Ge44 7.08 1.54 14.08; Ge45 9.80 4.26 14.07; Ge49 5.66 5.59 15.28; Ge52 8.09 3.26 15.51; H75 8.97 2.39 16.46; N80 4.60 6.85 16.08; O83 5.65 4.42 17.29; H84 6.47 3.92 17.03; H85 4.93 3.76 17.24", "the path's end": "Ge41 4.27 4.16 14.01; Ge42 7.15 7.06 13.99; Ge44 7.02 1.45 14.04; Ge45 9.85 4.29 14.05; Ge49 5.64 5.70 15.31; Ge52 8.72 2.58 15.37; H75 9.81 1.49 15.52; N80 4.44 6.83 16.15; O83 6.72 4.91 16.53; H84 8.31 2.98 16.78; H85 6.23 4.36 17.15"}, "run_times": ["relaxations with the learned potential PET-MAD and D3(BJ) (82 atoms): 73 s on 8 vCPUs (AMD EPYC).", "search for the step's paths with the learned potential PET-MAD and D3(BJ) (85 atoms): 1,937 s on 16 vCPUs (AMD EPYC).", "starts for a second search with the learned potential PET-MAD and D3(BJ) (85 atoms): 270 s on 8 vCPUs (AMD EPYC).", "searches for saddles and their ends with a learned potential, and not DFT (85 atoms): 81 s on one shared H100.", "single points on a second search's paths with the learned potential PET-MAD and D3(BJ) (85 atoms): 44 s on 4 vCPUs (AMD EPYC).", "search for the lowest product with the learned potential PET-MAD and D3(BJ) (85 atoms): 285 s on 16 vCPUs (AMD EPYC).", "first guesses at the step's saddles with the learned potential PET-MAD and D3(BJ) (85 atoms): 258 s on 16 vCPUs (AMD EPYC).", "relaxations with a learned potential, and not DFT (85 atoms): 43 s on one shared H100.", "checks of the proposed structures with the learned potential PET-MAD and D3(BJ) (85 atoms): 19 s on 8 vCPUs (AMD EPYC).", "single points of a molecule or a capped cluster in HSE06-D3(BJ), ωB97M-V, r²SCAN+rVV10, in a triple-zeta basis, in PySCF (25 atoms): 444 s on 16 vCPUs (Intel Xeon).", "single points of a molecule or a capped cluster in HSE06-D3(BJ), ωB97M-V, r²SCAN+rVV10, in a triple-zeta basis, in PySCF (3 atoms): 12 s on 8 vCPUs (AMD EPYC).", "single points of a molecule or a capped cluster in HSE06-D3(BJ), ωB97M-V, r²SCAN+rVV10, in a triple-zeta basis, in PySCF, 3 runs (28 atoms): 260 to 420 s each on 32 vCPUs (AMD EPYC, Intel Xeon)."]}